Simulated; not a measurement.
{"material": "amorphous SiO₂/largely crystalline HfO₂ with an oxide layer of 75% Sr and 25% Ho", "family": "dipole layers between amorphous silica and largely crystalline hafnia", "design": {"dopant": "Sr", "codopant": "Ho", "share": 25}, "added_cations_1e14_per_cm2": {"Ho": 1.81, "Sr": 5.44}, "method": "Learned potentials made this structure. NEP89 quenched the two films, and PET-MAD relaxed them, and then, with every mass set to 25 u, melted the middle of the stack at 5000 K, held it at 3200 K for 4.5 ps, cooled it to 1400 K in 9 ps and then to 100 K, and relaxed it. r²SCAN in our DFT code at 500 eV (PAW, Γ point, dipole correction) then relaxed it for up to 12 steps, towards 0.12 eV/Å. Atoms tagged 0 stayed where the potentials put them, and those tagged 2 moved as one body. The undoped stacks' and crystalline oxides' values were calculated beforehand in our DFT code, with the same PAW files. A threshold shift is the vacuum step of a blank, which is the same stack with a layer of HfO₂, less this stack's. The learned potential is poor for open 4f shells, so it melted Y in place of Ho, and only the DFT relaxation tells the two apart. There Ho is trivalent, with its 4f electrons held in the core, so their levels are left out of the gap.", "check_against_measurements": "This method missed its check: for six elements, differences between mean shifts were 0.32 V off, where 0.25 was allowed and predicting no change gives 0.44. That supports a large change's direction, and not its size. The other quantities are unchecked. No measured shift was compared for Ho. Measured with Sr alone, in other stacks: the most negative of five caps of unknown dose (Kirsch et al., Applied Physics Letters, 2008), whose shifts were 0.25 to 0.6 V in size (Sivasubramani et al., VLSI Symposium 2007).", "limits": "There is no silicon channel, gate metal or fixed charge, and the layer was put at the interface by hand. The potentials have no explicit long-range electrostatics. PET-MAD's energies favour large dipoles more than r²SCAN's do, so it probably exaggerates differences between layers. The slab's free faces can set its gap. The melt's height is fixed by an assumed volume for each oxide, which the added thickness mostly repeats.", "note": "This is one small glass. Its step scatters from glass to glass by 0.6 to 1.2 V, depending on the layer, so only the mean of many is a prediction. A state's shares are as our DFT code divides it among the atoms, and another division would give other shares.", "caution": "Some of these results are doubtful; see the notes after them.", "zero_of_the_shifts": "The blank only adds HfO₂ to HfO₂, which should shift nothing, yet its vacuum step lies 0.26 ± 0.05 V from that of the stack with no layer, for an unknown cause. So the zero of these shifts is unsure by about that much, and those from the blank were mostly more negative than the measured ones.", "threshold_shift_of_all_cells_V": {"mean": -0.954, "standard_error": 0.081, "cells": 128, "mean_from_the_stack_with_no_layer": -0.689}, "r2SCAN": {"vacuum_step_hafnia_less_silica_eV": -0.216, "slab_gap_eV": 3.895, "highest_filled_state_shares": {"O": 0.94, "Si": 0.0, "Hf": 0.05, "Ho": 0.0, "Sr": 0.0}, "lowest_empty_state_shares": {"O": 0.7, "Si": 0.17, "Hf": 0.01, "Ho": 0.02, "Sr": 0.1}, "threshold_shift_V": -2.17, "largest_force_left_eV_per_angstrom": 0.271, "dopants": {"Ho": {"effective_coordination_number": 4.8, "oxygen_bond_angstrom": 2.205, "share_of_its_oxygens_on_Si": 0.78, "share_of_its_oxygens_on_Hf": 0.22}, "Sr": {"effective_coordination_number": 5.13, "oxygen_bond_angstrom": 2.506, "share_of_its_oxygens_on_Si": 0.62, "share_of_its_oxygens_on_Hf": 0.46}}, "Si_O_Si_bridges": 40, "oxygens_on_one_Si": 16, "O_O_bonds": 0}, "structure_from_the_learned_potentials": {"cell_angstrom": [10.5, 10.5, 29.0], "elements": "O Si Si Si O O O Si O O O Si Si O Si O Si Si Si O Si O O Si O O O Si Si O O O O O Si O O Si O O Si O O O O Si O O Si O O O O Si O Si O O O Si Si O O Si O O O O O O O O Hf O O Hf O O O O Hf O O Hf Hf O Hf O O O Hf O Hf O O O O O Hf O Hf O O O Hf O O Hf O O Hf Hf O O Hf O O O O Hf Hf O O O O Hf O Hf O O Hf O O O Hf O O O Hf O Hf O O Hf O O Ho O O O Sr O Sr Sr Sr O Sr O Sr O Ho", "tags": "11100011111001000110111001011001110001011000001100101011000001110010000121212211121221122211111221212111221211112122221122111122221211222222112111111111111111111", "positions_angstrom": [[4.321, 2.693, 12.376], [3.348, 3.127, 13.671], [6.586, 7.121, 9.103], [1.159, 3.825, 5.947], [6.919, 7.622, 5.963], [6.469, 1.469, 6.184], [10.254, 4.066, 9.85], [9.417, 3.349, 11.069], [8.325, 8.408, 14.097], [7.153, 10.216, 10.81], [4.442, 9.834, 11.17], [8.874, 3.632, 6.272], [10.361, 4.846, 8.448], [8.178, 1.736, 16.244], [3.841, 4.795, 5.751], [1.033, 4.197, 7.534], [7.846, 0.888, 6.862], [7.305, 1.146, 9.969], [3.364, 10.322, 10.092], [4.77, 3.497, 5.352], [7.268, 5.522, 11.411], [10.343, 0.359, 10.764], [7.254, 10.483, 18.326], [8.081, 8.376, 6.847], [1.217, 0.791, 8.184], [5.92, 5.015, 12.04], [1.856, 8.238, 7.365], [9.606, 0.917, 16.286], [0.662, 10.362, 9.488], [8.982, 2.022, 6.566], [10.392, 9.069, 8.816], [4.281, 3.128, 14.97], [5.796, 7.923, 10.267], [7.739, 6.934, 12.124], [2.26, 1.358, 7.081], [3.602, 4.779, 7.35], [3.718, 9.927, 8.574], [7.063, 7.682, 13.487], [2.317, 4.683, 5.159], [8.381, 2.21, 10.52], [4.425, 2.445, 10.801], [7.567, 8.204, 8.406], [1.594, 2.268, 5.932], [10.159, 4.002, 5.321], [4.715, 6.122, 5.429], [6.066, 3.047, 6.235], [2.64, 4.563, 13.351], [5.832, 1.818, 10.238], [0.318, 7.854, 7.84], [0.245, 6.421, 8.614], [1.932, 9.626, 10.277], [8.157, 9.908, 6.305], [2.801, 7.636, 14.395], [4.162, 3.597, 8.292], [10.396, 2.932, 12.268], [5.926, 9.227, 11.232], [7.372, 3.883, 5.711], [3.384, 2.216, 7.893], [7.768, 0.681, 8.447], [3.17, 9.232, 7.198], [5.41, 7.195, 6.439], [4.114, 3.784, 9.893], [7.311, 5.867, 9.802], [1.225, 8.02, 14.416], [5.585, 6.609, 7.954], [2.811, 0.039, 6.305], [3.225, 1.395, 10.424], [9.612, 7.793, 6.719], [8.996, 4.578, 7.595], [4.389, 8.449, 6.507], [5.712, 3.369, 7.807], [6.007, 8.735, 12.758], [4.349, 0.035, 23.413], [4.47, 8.81, 19.964], [5.821, 0.036, 22.028], [3.189, 0.064, 19.649], [3.056, 8.793, 23.785], [8.341, 7.034, 21.833], [9.854, 4.363, 18.626], [10.128, 6.954, 18.301], [9.002, 3.634, 16.653], [8.345, 3.535, 21.835], [1.908, 5.37, 20.142], [4.349, 3.536, 23.415], [6.933, 5.288, 22.319], [7.255, 8.753, 20.254], [1.048, 5.325, 18.101], [5.816, 7.037, 22.026], [0.25, 1.785, 23.836], [0.25, 8.787, 23.838], [6.066, 1.699, 18.491], [9.812, 1.667, 19.812], [8.749, 3.28, 19.845], [4.555, 1.699, 19.797], [2.109, 2.08, 13.954], [3.096, 0.037, 21.827], [5.497, 8.784, 23.841], [1.906, 8.816, 20.094], [9.601, 3.535, 23.416], [0.358, 4.959, 16.243], [1.683, 5.29, 22.314], [2.127, 1.771, 20.18], [2.372, 3.803, 18.058], [5.092, 3.536, 18.139], [1.686, 1.788, 22.312], [0.565, 7.039, 22.023], [7.446, 7.421, 18.113], [6.936, 1.786, 22.321], [2.182, 10.21, 17.886], [7.604, 3.125, 18.259], [5.998, 8.856, 18.66], [8.629, 7.193, 19.673], [5.821, 3.537, 22.029], [7.45, 5.357, 19.992], [1.685, 8.788, 22.311], [0.57, 0.038, 22.022], [0.248, 5.287, 23.838], [5.494, 5.287, 23.842], [1.015, 9.219, 13.314], [3.454, 3.508, 19.694], [9.599, 7.036, 23.415], [8.347, 0.03, 21.835], [4.53, 5.306, 19.891], [7.192, 1.726, 20.242], [9.806, 8.913, 19.779], [8.706, 0.076, 19.697], [3.094, 3.538, 21.831], [9.604, 0.034, 23.415], [8.307, 5.288, 23.789], [8.31, 1.788, 23.79], [0.714, 8.817, 18.199], [3.054, 5.292, 23.785], [4.817, 10.445, 17.893], [0.056, 2.217, 16.7], [6.934, 8.786, 22.319], [3.089, 7.046, 21.829], [0.568, 3.538, 22.023], [3.057, 1.789, 23.784], [4.346, 7.038, 23.414], [5.498, 1.786, 23.841], [3.405, 7.002, 19.731], [2.21, 7.116, 18.066], [8.307, 8.786, 23.791], [6.159, 5.302, 18.332], [4.951, 7.085, 18.055], [9.785, 10.262, 17.505], [0.41, 4.583, 14.001], [0.847, 8.344, 16.005], [7.322, 5.074, 16.719], [0.287, 6.774, 13.828], [4.082, 6.473, 12.79], [6.171, 6.689, 14.357], [8.94, 7.011, 15.983], [9.765, 8.345, 11.965], [3.523, 8.434, 16.441], [8.512, 4.536, 11.71], [2.446, 1.976, 16.499], [8.898, 4.164, 14.734], [6.465, 4.177, 14.444], [10.062, 0.482, 14.813], [0.563, 0.878, 13.01]]}, "structure_after_r2SCAN": {"cell_angstrom": [10.5, 10.5, 29.0], "elements": "O Si Si Si O O O Si O O O Si Si O Si O Si Si Si O Si O O Si O O O Si Si O O O O O Si O O Si O O Si O O O O Si O O Si O O O O Si O Si O O O Si Si O O Si O O O O O O O O Hf O O Hf O O O O Hf O O Hf Hf O Hf O O O Hf O Hf O O O O O Hf O Hf O O O Hf O O Hf O O Hf Hf O O Hf O O O O Hf Hf O O O O Hf O Hf O O Hf O O O Hf O O O Hf O Hf O O Hf O O Ho O O O Sr O Sr Sr Sr O Sr O Sr O Ho", "tags": "11100011111001000110111001011001110001011000001100101011000001110010000121212211121221122211111221212111221211112122221122111122221211222222112111111111111111111", "positions_angstrom": [[4.58, 2.648, 12.293], [3.478, 2.997, 13.5], [6.601, 7.125, 9.107], [1.159, 3.825, 5.947], [6.919, 7.622, 5.963], [6.469, 1.469, 6.184], [10.337, 3.947, 9.759], [9.5, 3.323, 11.009], [7.928, 8.291, 14.455], [7.171, 10.224, 10.837], [4.463, 9.874, 11.134], [8.874, 3.632, 6.272], [10.361, 4.846, 8.448], [8.378, 1.681, 16.097], [3.841, 4.795, 5.751], [1.033, 4.197, 7.534], [7.846, 0.888, 6.862], [7.33, 1.141, 9.961], [3.357, 10.353, 10.084], [4.77, 3.497, 5.352], [7.465, 5.531, 11.428], [10.301, 0.438, 10.698], [7.862, 10.4, 17.904], [8.081, 8.376, 6.847], [1.217, 0.791, 8.184], [6.181, 4.824, 11.986], [1.856, 8.238, 7.365], [9.76, 0.782, 15.803], [0.642, 10.364, 9.474], [8.982, 2.022, 6.566], [10.392, 9.069, 8.816], [4.341, 3.193, 14.811], [5.799, 7.907, 10.286], [7.728, 6.919, 12.286], [2.26, 1.358, 7.081], [3.602, 4.779, 7.35], [3.718, 9.927, 8.574], [6.846, 7.569, 13.568], [2.317, 4.683, 5.159], [8.326, 2.269, 10.56], [4.496, 2.416, 10.731], [7.567, 8.204, 8.406], [1.594, 2.268, 5.932], [10.159, 4.002, 5.321], [4.715, 6.122, 5.429], [6.066, 3.047, 6.235], [2.624, 4.302, 13.025], [5.829, 1.762, 10.074], [0.318, 7.854, 7.84], [0.245, 6.421, 8.614], [1.923, 9.687, 10.273], [8.157, 9.908, 6.305], [2.941, 7.42, 13.742], [4.162, 3.597, 8.292], [10.551, 2.894, 12.122], [5.919, 9.232, 11.238], [7.372, 3.883, 5.711], [3.384, 2.216, 7.893], [7.768, 0.681, 8.447], [3.17, 9.232, 7.198], [5.41, 7.195, 6.439], [4.142, 3.803, 9.893], [7.396, 5.935, 9.832], [1.474, 8.024, 13.997], [5.585, 6.609, 7.954], [2.811, 0.039, 6.305], [3.23, 1.431, 10.417], [9.612, 7.793, 6.719], [8.996, 4.578, 7.595], [4.389, 8.449, 6.507], [5.712, 3.369, 7.807], [6.024, 8.77, 12.764], [5.139, 0.003, 22.942], [5.192, 8.755, 19.575], [6.612, 0.004, 21.557], [3.948, 0.014, 19.158], [3.847, 8.76, 23.314], [9.132, 7.002, 21.362], [10.552, 4.245, 18.128], [10.788, 6.863, 17.93], [9.469, 3.64, 16.218], [9.135, 3.503, 21.364], [2.606, 5.359, 19.626], [5.139, 3.503, 22.944], [7.724, 5.256, 21.848], [7.985, 8.741, 19.792], [1.678, 5.274, 17.615], [6.607, 7.004, 21.555], [1.04, 1.753, 23.365], [1.04, 8.754, 23.367], [6.815, 1.681, 17.948], [10.516, 1.612, 19.183], [9.474, 3.22, 19.404], [5.298, 1.673, 19.27], [2.478, 1.742, 13.714], [3.886, 0.004, 21.356], [6.287, 8.752, 23.37], [2.66, 8.698, 19.609], [10.391, 3.503, 22.945], [0.736, 4.922, 15.756], [2.473, 5.258, 21.843], [2.876, 1.747, 19.682], [2.982, 3.756, 17.575], [5.732, 3.514, 17.589], [2.477, 1.755, 21.841], [1.355, 7.006, 21.552], [8.047, 7.288, 17.774], [7.727, 1.753, 21.85], [2.76, 10.204, 17.495], [8.169, 3.327, 17.919], [6.614, 8.794, 18.211], [9.315, 7.177, 19.281], [6.611, 3.504, 21.558], [8.199, 5.334, 19.626], [2.476, 8.756, 21.84], [1.36, 0.005, 21.551], [1.038, 5.255, 23.367], [6.285, 5.255, 23.37], [1.195, 9.301, 13.043], [4.161, 3.442, 19.17], [10.389, 7.004, 22.944], [9.137, -0.003, 21.364], [5.239, 5.248, 19.431], [7.954, 1.695, 19.735], [10.531, 8.901, 19.296], [9.383, 0.022, 19.198], [3.884, 3.506, 21.36], [10.394, 0.001, 22.944], [9.098, 5.256, 23.318], [9.1, 1.756, 23.319], [1.416, 8.747, 17.751], [3.844, 5.26, 23.314], [5.421, 10.349, 17.475], [0.317, 2.06, 15.854], [7.725, 8.754, 21.848], [3.88, 7.013, 21.358], [1.359, 3.506, 21.552], [3.848, 1.756, 23.313], [5.136, 7.006, 22.943], [6.288, 1.753, 23.37], [4.068, 6.969, 19.229], [2.843, 7.061, 17.521], [9.098, 8.753, 23.32], [6.848, 5.243, 17.997], [5.548, 7.044, 17.611], [10.255, 10.206, 16.976], [0.48, 4.738, 13.558], [1.341, 8.327, 15.618], [7.867, 5.128, 16.255], [0.261, 6.952, 13.568], [4.103, 6.052, 12.253], [5.764, 6.592, 14.204], [9.466, 7.059, 15.781], [9.348, 8.906, 12.496], [4.202, 7.989, 15.693], [8.828, 4.682, 11.616], [2.684, 1.805, 16.252], [9.141, 4.006, 14.33], [6.565, 4.101, 14.438], [9.768, 0.276, 14.25], [0.774, 0.913, 12.806]]}, "notes_on_the_results": {"known_limit": "Where our DFT code holds a lanthanide's 4f shell in the core, it uses pslibrary's PAW files with an added f projector. That projector was set by agreement with VASP, so a repeat in VASP isn't wholly independent. "}, "run_times": ["melt and quench of 2 cells with the learned potential PET-MAD, 64 runs (161 atoms): 2,515 to 6,656 s each on 4 vCPUs (AMD EPYC, Intel Xeon).", "r²SCAN relaxation in our DFT code, 128 runs (161 atoms): 128 to 1,848 s each on 16 vCPUs (AMD EPYC, Intel Xeon).", "HSE06 single point in our DFT code, 4 runs (161 atoms): 502 to 836 s each on 16 vCPUs (AMD EPYC, Intel Xeon)."]}